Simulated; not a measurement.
{"material": "Pm-3m BaZrO₃(100) on Im-3m Fe(100)", "what": "A dielectric film's permittivity, and the inverse capacitance of its ideal interface, calculated in r²SCAN+rVV10", "check_against_measurements": "The interface capacitance from this method failed its check against measurements, so it is only an ideal, abrupt interface's and shouldn't be taken for a real device's. On six measured capacitors it did worse than guessing, being about 60 m²/F too low for two of amorphous Al₂O₃, for which sapphire stood in, and from 7 too low to 9 too high for the others. The permittivities were far better than guessing, but also missed the bars that were set beforehand: the static one through a few crystals with soft modes, and the electronic one narrowly.", "cell": {"method": "Both lattices are from r²SCAN+rVV10 in VASP, and the electrode is strained to fit the film. This is the pair's smallest fit, whose faces needn't be those that would grow. The learned potential PET-MAD, with D3's dispersion, relaxed 32 placings and chose the endings and how the two lie. The potential has no spin, so it held the electrode rigid, with stand-ins for any Fe or Co. r²SCAN+rVV10 in our DFT code then relaxed the stack to 0.01 eV/Å, within any symmetry that it nearly had, and with the electrode's last 3 Å held where that potential left it. In DFT the electrode started as a ferromagnet. It wasn't searched for unstable modes, and nothing tests whether the two would react.", "film": {"bulk_lattice_lengths_A": [4.195, 4.195, 4.195], "atoms": 30, "thickness_between_outer_atoms_A": 23.0, "plane_at_the_interface_before_relaxing": "1 Zr and 2 O"}, "electrode": {"bulk_lattice_lengths_A": [2.855, 2.855, 2.855], "atoms": 14, "thickness_between_outer_atoms_A": 8.1, "plane_at_the_interface_before_relaxing": "2 Fe", "strain_in_the_plane": "+3.9% and +3.9%"}, "shortest_distance_across": "1.99 Å, from the electrode's Fe to the film's O"}, "with_frozen_ions": {"method": "r²SCAN+rVV10, with electrons and then holes drawn in by a charged sheet over the film. The ions are frozen.", "program": "our DFT code", "no_value": "The gate changed the filling of the film's own levels by more than our limit, which is 2% of the added carriers, with both electrons and holes. That says nothing of a real stack's leakage, since this functional's gaps are too narrow and the levels may belong to the film's cut faces."}, "bulk_crystal": {"method": "The dielectric response of the film's bulk crystal in r²SCAN+rVV10, along the film's normal, at 0 K and in a fixed cell", "program": "our DFT code", "known_error": "Against measurements, the electronic value was 5% too high on average (41 crystals). The static one was a median of 5% off (43), but up to 60% too high where a mode is soft, and over three times too high in rutile.", "pressure_at_this_lattice_GPa": -0.2, "static_permittivity": 50.1, "electronic_permittivity": 4.51}, "structure": {"about": "As relaxed above. The first 30 atoms are the film's.", "cell_in_the_plane_A": [[4.195, 0.0], [0.0, 4.195]], "symbols": "Ba O Zr O O Ba O Zr O O Ba O Zr O O Ba O Zr O O Ba O Zr O O Ba O Zr O O Fe Fe Fe Fe Fe Fe Fe Fe Fe Fe Fe Fe Fe Fe", "positions_A": "0.00 0.00 38.99; 2.10 2.10 39.14; 2.10 2.10 37.10; 4.19 2.10 37.07; 2.10 4.20 37.07; 0.00 4.20 34.92; 2.10 2.10 34.95; 2.10 2.10 32.86; 0.00 2.10 32.86; 2.10 0.00 32.86; 0.00 0.00 30.76; 2.10 2.10 30.76; 2.10 2.10 28.67; 0.00 2.10 28.67; 2.10 0.00 28.67; 0.00 0.00 26.57; 2.10 2.10 26.57; 2.10 2.10 24.47; 0.00 2.10 24.47; 2.10 0.00 24.47; 0.00 0.00 22.38; 2.10 2.10 22.38; 2.10 2.10 20.28; 4.19 2.10 20.28; 2.10 4.20 20.28; 4.19 4.20 18.17; 2.10 2.10 18.19; 2.10 2.10 16.11; 4.19 2.10 16.14; 2.10 0.00 16.14; 4.19 2.10 6.00; 4.19 0.00 7.37; 4.19 2.10 8.73; 4.19 0.00 10.10; 4.19 2.10 11.48; 4.19 0.00 12.82; 4.19 2.10 14.14; 2.10 0.00 6.00; 2.10 2.10 7.37; 2.10 0.00 8.73; 2.10 2.10 10.11; 2.10 0.00 11.48; 2.10 2.10 12.91; 2.10 0.00 14.14"}, "run_times": ["structure search with the learned potential PET-MAD and D3 (44 atoms): 96 s on 16 vCPUs (AMD EPYC).", "r²SCAN+rVV10 relaxation of the stack in our DFT code (44 atoms): 101 s on 16 vCPUs (AMD EPYC).", "r²SCAN+rVV10 gating of the stack with frozen ions in our DFT code, 2 runs (44 atoms): 173 to 198 s each on 16 vCPUs (AMD EPYC).", "r²SCAN+rVV10 dielectric response of the bulk crystal in our DFT code (5 atoms): 16 s on 16 vCPUs (AMD EPYC)."]}